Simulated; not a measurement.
{"formula": "KCm(NH2)4", "space_group": "C2/c", "property": "relaxed structure and formation energy", "method": {"name": "r²SCAN", "program": "dft", "known_error": "On compounds of Pa to Cm in our tests, with or without rVV10, it missed over 50 measured formation enthalpies by 0.07 to 0.08 eV per atom and 147 volumes by 2.2% on average."}, "notes": ["DFT took every step of the relaxation. No distortion of lower symmetry was looked for, except any that an order of spins or orbitals brings, so the crystal may be unstable against one.", "The values with spin–orbit coupling rest on a further run, with no atom moved and the spins started along c. All the others leave it out. With Pa to Cm we haven't tested the coupling's effect on the formation energy against measurement, and it can differ much between functionals and between programs.", "The hull is built from a list of measured and predicted phases of these elements, in the same method. Most of those were relaxed by a learned potential and then loosely by DFT, which in a few left the potential's cell as it was.", "In our tests the cohesive energies of Th to Cm missed by up to 1 eV per atom.", "The density takes Cm's mass number as 247.", "The formation energy leaves out zero-point energy, which matters with so much hydrogen, and in our tests those of compounds rich in N–H bonds lay 0.06 to 0.19 eV per atom below their measured enthalpies.", "A label such as N1 counts that element's sites, in the structure's order.", "Our list of phases has no other structure of this formula, so none was compared.", "Nearly all the compounds of Cm from which the hull is built are copies of like elements' compounds, so a missing competing phase is likelier than usual.", "Curium has no stable isotope, so this crystal is radioactive.", "The gap in r²SCAN is typically 20 to 30% too narrow, by our tests.", "With spin–orbit coupling a gap in r²SCAN is usually too narrow, so it needn't be nearer the real one than the gap without.", "r²SCAN can choose the wrong magnetic order, or give one to a crystal that really has none."], "values": {"formation_energy_eV_per_atom": -0.561, "energy_above_hull_meV_per_atom": 0, "cohesive_energy_eV_per_atom": 3.59, "band_gap_eV": 2.69, "gap_is_direct": false, "least_direct_gap_eV": 2.76, "density_g_per_cm3": 3.63, "volume_Å3_per_atom": 11.44, "magnetic_order": "antiferromagnetic", "kind_of_order_is_decided_in_this_method": true, "net_moment_μB_per_formula_unit": 0.0, "formation_energy_with_spin_orbit_eV_per_atom": -0.557, "band_gap_with_spin_orbit_eV": 2.41, "dimensions_of_bonding": 3, "is_polar": false, "nearest_neighbours_Å": {"N–H": 1.02, "Cm–N": 2.42, "K–N": 2.88}, "neighbours": {"K": "6 N (2 at 2.88, 2 at 2.89 and 2 at 3.16 Å) [KN₆ octahedron, angles 74 to 105°]", "Cm": "6 N (2 at 2.42, 2 at 2.46 and 2 at 2.60 Å) [CmN₆ octahedron, angles 82 to 99°]", "N1": "2 H at 1.02 Å (103° apart), 1 Cm at 2.42 Å and 2 K at 2.88 and 2.89 Å", "N2": "2 H at 1.02 Å (105° apart), 2 Cm at 2.46 and 2.60 Å (Cm–N–Cm 98°) and 1 K at 3.16 Å", "H1 and H3": "1 N at 1.02 Å, facing 1 N at 3.08 to 3.11 Å (N–H···N 137 to 138°, beyond van der Waals contact)", "H2": "1 N at 1.02 Å, facing 1 N at 2.95 Å (N–H···N 159°, beyond van der Waals contact)", "H4": "1 N at 1.02 Å, facing 1 N at 2.58 Å (N–H···N 177°)"}, "shortest_distances_of_other_pairs_Å": {"Cm–Cm": 3.81, "K–K": 3.85, "K–Cm": 3.96}, "lowest_mixture_of_other_formulas": [{"formula": "K(NH3)2NH2", "space_group": "C222_1", "share_of_atoms": 0.857, "formation_energy_eV_per_atom": -0.374, "structure_is_from": "the Materials Project"}, {"formula": "CmN", "space_group": "Fm-3m", "share_of_atoms": 0.143, "formation_energy_eV_per_atom": -1.573, "structure_is_by_analogy": true}], "energy_above_that_mixture_meV_per_atom": -16}, "structure": {"cell": {"a": 7.331, "b": 16.832, "c": 6.042, "beta": 120.74}, "sites": [["K", "4e", 0, 0.1941, 0.25], ["Cm", "4e", 0, 0.431, 0.25], ["N", "8f", 0.2163, 0.3311, 0.2061], ["N", "8f", 0.2195, 0.453, 0.718], ["H", "8f", 0.1317, 0.0234, 0.1982], ["H", "8f", 0.1358, 0.1533, 0.755], ["H", "8f", 0.1537, 0.3034, 0.0317], ["H", "8f", 0.2211, 0.4166, 0.8543]], "relaxed_in": "r²SCAN", "before_relaxation": {"source": "a guess, made by putting other elements into another crystal's structure, with its cell estimated from like compounds, by learned potentials and a fit to DFT's volumes", "space_group": "C2/c", "cell": {"a": 7.419, "b": 17.047, "c": 6.088, "beta": 119.84}, "sites": [["K", "4e", 0, 0.1951, 0.25], ["Cm", "4e", 0, 0.4321, 0.25], ["N", "8f", 0.2151, 0.3344, 0.2022], ["N", "8f", 0.2148, 0.4535, 0.7105], ["H", "8f", 0.1385, 0.0229, 0.2066], ["H", "8f", 0.1393, 0.1489, 0.7601], ["H", "8f", 0.1615, 0.3029, 0.0377], ["H", "8f", 0.2143, 0.4173, 0.8454]]}}, "notes_on_the_results": {"notes": ["Through its 6 N, Cm shares edges with 2 Cm. That count leaves out K.", "The formation energy is relative to bcc K, antiferromagnetic distorted double hcp Cm, N₂ molecules and H₂ molecules.", "The relaxed crystal is itself among the listed phases, one built by analogy with a form of KYN₄H₈.", "The band gap is indirect, from a point near k = (0.4, 0, 0.16) to Γ. The least direct gap lies at Γ. Here k is in the reciprocal axes of the conventional cell."]}, "run_times": {"relaxation_and_ground_state": ["r²SCAN single point, 10 runs (spin-polarised): from 15 s (56 atoms, 12 k-points, light settings) to 39 s (28 atoms, 120 k-points) on 16 vCPUs (Intel Xeon), summing to 4.2 min.", "r²SCAN single point, 4 runs (28 atoms, spin-polarised, light settings): from 29 s to 39 s (both of those: 20 k-points) on 4 vCPUs (Intel Xeon), summing to 2.3 min.", "r²SCAN relaxation (28 atoms, 36 k-points, spin-polarised, 8 steps): 2.2 min on 16 vCPUs (Intel Xeon).", "r²SCAN single point with band energies, 3 runs (28 atoms, spin-polarised): from 33 s (20 k-points, bands at 13 k-points) to 1.9 min (120 k-points, bands at 83 k-points) on 16 vCPUs (Intel Xeon), summing to 3.6 min.", "r²SCAN+SOC single point with band energies, 2 runs (28 atoms, 20 k-points): 75 s (bands at 13 k-points) and 20 min (with a search for the band edges over many further k-points) on 16 vCPUs (Intel Xeon).", "Together these used 8.4 vCPU-hours."]}}